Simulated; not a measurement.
{"material": "amorphous Si₆₄Mg₃₆ oxynitride with 34% N", "family": "silicate glasses and oxynitrides", "design": {"base": "Si", "second": "Mg", "second_percent": 36, "third": null, "third_percent": 0, "fourth": null, "fourth_percent": 0, "nitrogen": 34}, "nominal_atomic_percent": {"Mg": 14.99, "N": 19.84, "O": 38.52, "Si": 26.65}, "method": "One cell of this glass, which learned potentials quenched from the melt and DFT then relaxed. One cell's values scatter about the glass's. Springs kept the hot anions from pairing. So fast a quench leaves more disorder than a real glass has, and the composition may really crystallise or unmix. VASP then calculated the cells in r²SCAN+rVV10 at one k-point, without spin. A cell counts as relaxed if no force is over 0.15 eV/Å. A learned potential proposes how the ions follow a strain or a field, and directions in which it slides are pinned. That can leave one cell's modulus a fifth too high. The moduli are Voigt's averages, an upper bound. Neighbours are counted within 1.32 times the cation's usual distance to its three nearest anions, and their means are over the cations. The mean bond length averages each kind of bond's median. The formation energy is from the elements' crystals and molecules, whose runs had their own cutoff and k-meshes, with no correction. The electrons' responses are plain r²SCAN's. The spectrum is of independent electrons on a finer mesh, with the empty bands raised by HSE06's shift. Tauc's line is fitted where α is 30,000 to 200,000 per cm, and no gap is given where it ends well below the cells' lowest transitions. The index is at 633 nm, from ε∞ in a finite field, with that spectrum's dispersion.", "check_against_measurements": {"summary": "Against measurements on dense films and bulk glasses of oxides and oxynitrides, this method's mean error, and its root-mean-square error in a change, were: density 1% low and 5% (45 cases); Young's modulus 18% low and 21% (29 cases); index 1% high and 3% (34 cases); dielectric constant κ 3% low and 37% (76 cases); Tauc gap 13% low and 23% (31 cases, and 1 with no value). Over amorphous materials of all sorts, they were 1% high and 2% for 50 bond lengths, and 1% high and 13% for 53 coordination numbers. No formation energy or thermal conductivity was compared.", "properties": {"density": {"bar": "met", "least_change_taken_as_resolved": "12%"}, "Young's modulus": {"bar": "missed, with an error in a change of 21% (23% among films), against a bar of 11% and 64% for predicting no change", "least_change_taken_as_resolved": "26%"}, "refractive index": {"bar": "missed, with an error in a change of 4.1% among films, against a bar of 3.5% and 19% for predicting no change", "least_change_taken_as_resolved": "7%"}, "dielectric constant κ": {"bar": "missed, with an error in a change of 37% (45% among films), against a bar of 15% and 90% for predicting no change", "least_change_taken_as_resolved": "45%"}, "Tauc gap": {"bar": "missed, with an error in a change of 23%, against a bar of 9% and 39% for predicting no change", "least_change_taken_as_resolved": "26%"}, "mean bond length": {"bar": "missed, with an error in a change of 2.7% among films, against a bar of 2% and 22% for predicting no change", "least_change_taken_as_resolved": "4%"}, "mean coordination number": {"bar": "missed, with an error in a change of 13% (15% among films), against a bar of 10% and 69% for predicting no change", "least_change_taken_as_resolved": "17%"}}}, "atoms_in_the_cell": {"Mg": 15, "N": 20, "O": 37, "Si": 26}, "density_g_per_cm3": 2.676, "youngs_modulus_gpa": 123.393, "mean_coordination": 4.122, "mean_bond_length_angstrom": 1.818, "formation_energy_ev_per_atom": -2.259, "bulk_modulus_gpa": 92.216, "shear_modulus_gpa": 48.314, "failures": [], "structure_from_the_learned_potential": {"cubic_cell_side_angstrom": 10.707, "positions_angstrom": {"Mg": [[0.147, 6.415, 1.018], [5.752, 5.947, 9.672], [8.403, 4.798, 9.972], [0.908, 6.864, 4.719], [5.88, 8.61, 7.053], [6.645, 0.283, 2.264], [3.471, 6.121, 2.828], [2.143, 8.383, 9.929], [8.655, 4.999, 4.38], [1.557, 3.933, 2.755], [3.374, 0.862, 9.099], [7.422, 9.408, 4.419], [4.389, 3.52, 8.302], [0.358, 10.271, 4.837], [4.028, 1.559, 3.079]], "N": [[5.264, 1.891, 9.389], [6.563, 4.083, 0.242], [6.601, 10.069, 9.064], [7.966, 1.759, 8.544], [3.465, 8.149, 2.566], [4.051, 1.619, 5.134], [6.463, 8.714, 2.681], [9.356, 0.223, 10.154], [4.095, 4.742, 10.135], [9.382, 3.126, 10.393], [9.511, 6.915, 4.671], [0.462, 1.56, 1.005], [2.761, 2.363, 7.745], [1.4, 3.743, 9.911], [1.471, 2.773, 5.502], [1.907, 0.059, 6.162], [1.05, 5.737, 6.405], [0.646, 7.637, 2.739], [4.554, 9.592, 5.835], [7.213, 1.392, 0.669]], "O": [[6.416, 0.386, 4.322], [10.55, 2.784, 7.887], [2.914, 4.622, 1.714], [1.871, 8.659, 4.711], [9.683, 6.362, 10.042], [7.567, 8.414, 6.084], [1.5, 10.294, 2.821], [1.25, 1.037, 9.311], [5.093, 8.619, 0.476], [2.692, 5.793, 8.413], [9.058, 8.703, 8.811], [0.757, 7.595, 8.485], [4.666, 10.646, 2.165], [5.181, 5.178, 2.183], [5.571, 4.217, 6.998], [9.497, 1.634, 5.964], [7.773, 4.746, 2.772], [2.23, 2.138, 2.84], [8.878, 7.446, 2.086], [9.433, 9.457, 3.902], [4.708, 2.634, 1.321], [0.164, 4.415, 1.547], [6.907, 6.508, 0.829], [2.678, 8.002, 6.943], [1.88, 6.509, 0.025], [7.811, 8.946, 0.378], [10.352, 3.975, 4.64], [6.039, 0.858, 6.882], [8.292, 3.718, 6.743], [2.015, 5.204, 4.138], [5.435, 7.709, 8.769], [7.28, 5.441, 8.535], [9.324, 6.714, 7.346], [10.639, 1.321, 3.753], [7.418, 5.814, 5.845], [0.99, 9.605, 0.095], [3.732, 9.683, 9.309]], "Si": [[9.848, 7.305, 8.748], [5.216, 9.073, 9.632], [7.415, 7.919, 1.526], [1.057, 1.127, 2.5], [6.417, 1.014, 8.443], [8.505, 1.715, 10.285], [2.447, 5.192, 9.941], [10.601, 2.368, 5.011], [6.752, 5.021, 1.628], [2.657, 1.638, 6.125], [5.224, 0.464, 5.49], [1.297, 2.576, 8.616], [7.038, 4.75, 7.102], [0.313, 0.297, 10.499], [8.221, 9.708, 9.744], [5.992, 2.448, 0.179], [8.491, 7.087, 6.019], [9.767, 7.955, 3.345], [4.837, 9.029, 2.072], [1.244, 4.459, 5.411], [1.948, 8.704, 2.984], [9.033, 2.42, 7.391], [1.787, 6.737, 7.483], [4.312, 4.244, 1.034], [0.157, 3.259, 0.396], [2.88, 9.367, 5.99]]}}, "structure_relaxed_by_dft": {"cubic_cell_side_angstrom": 10.687, "positions_angstrom": {"Mg": [[0.14, 6.411, 1.014], [5.733, 5.957, 9.673], [8.373, 4.802, 9.976], [0.915, 6.846, 4.716], [5.86, 8.587, 7.034], [6.637, 0.296, 2.271], [3.472, 6.095, 2.85], [2.154, 8.376, 9.905], [8.638, 4.973, 4.405], [1.553, 3.939, 2.742], [3.352, 0.866, 9.083], [7.435, 9.407, 4.41], [4.376, 3.523, 8.299], [0.362, 10.242, 4.827], [4.019, 1.56, 3.056]], "N": [[5.24, 1.886, 9.371], [6.523, 4.06, 0.269], [6.596, 10.058, 9.052], [7.945, 1.768, 8.53], [3.48, 8.122, 2.566], [4.043, 1.611, 5.111], [6.475, 8.704, 2.662], [9.338, 0.22, 10.135], [4.093, 4.735, 10.112], [9.353, 3.126, 10.383], [9.489, 6.902, 4.672], [0.455, 1.558, 1.001], [2.755, 2.374, 7.727], [1.391, 3.747, 9.898], [1.47, 2.764, 5.488], [1.909, 0.063, 6.148], [1.03, 5.724, 6.403], [0.659, 7.615, 2.737], [4.552, 9.571, 5.815], [7.187, 1.378, 0.657]], "O": [[6.417, 0.392, 4.313], [10.522, 2.8, 7.868], [2.895, 4.636, 1.679], [1.885, 8.633, 4.707], [9.655, 6.358, 10.026], [7.557, 8.42, 6.081], [1.511, 10.273, 2.827], [1.246, 1.048, 9.291], [5.086, 8.593, 0.47], [2.695, 5.778, 8.403], [9.067, 8.707, 8.75], [0.756, 7.585, 8.458], [4.664, 10.628, 2.156], [5.163, 5.155, 2.208], [5.525, 4.212, 6.953], [9.472, 1.632, 5.951], [7.751, 4.72, 2.801], [2.224, 2.146, 2.833], [8.875, 7.411, 2.081], [9.426, 9.441, 3.885], [4.676, 2.619, 1.325], [0.152, 4.422, 1.55], [6.898, 6.471, 0.831], [2.694, 7.985, 6.941], [1.873, 6.518, 0.022], [7.818, 8.866, 0.328], [10.334, 3.973, 4.623], [6.013, 0.86, 6.871], [8.257, 3.718, 6.702], [2.033, 5.195, 4.137], [5.438, 7.693, 8.748], [7.235, 5.398, 8.533], [9.283, 6.675, 7.341], [10.625, 1.311, 3.748], [7.37, 5.828, 5.839], [1.004, 9.589, 0.101], [3.733, 9.672, 9.282]], "Si": [[9.83, 7.291, 8.724], [5.218, 9.061, 9.61], [7.417, 7.889, 1.514], [1.06, 1.122, 2.492], [6.399, 1.019, 8.426], [8.488, 1.713, 10.268], [2.441, 5.185, 9.941], [10.582, 2.364, 5.001], [6.732, 4.994, 1.652], [2.659, 1.64, 6.114], [5.218, 0.464, 5.474], [1.293, 2.59, 8.596], [6.999, 4.745, 7.077], [0.316, 0.298, 10.477], [8.215, 9.686, 9.706], [5.957, 2.425, 0.181], [8.469, 7.083, 6.013], [9.763, 7.931, 3.338], [4.842, 9.008, 2.07], [1.251, 4.447, 5.409], [1.962, 8.68, 2.981], [9.007, 2.427, 7.372], [1.794, 6.718, 7.465], [4.311, 4.241, 1.029], [0.148, 3.262, 0.4], [2.879, 9.35, 5.979]]}}, "run_times": ["melt and quench on the learned potential PET-MAD-S 1.6 (with VASP's single points, to correct its pressure), 6 runs (98 to 101 atoms): 3,503 to 6,251 s each on 4 vCPUs (Intel Xeon).", "r²SCAN+rVV10 relaxation in VASP, 6 runs (98 to 101 atoms): 179 to 387 s each on 16 vCPUs (AMD EPYC, Intel Xeon).", "r²SCAN response to a field in VASP, 4 runs (101 atoms): 445 to 802 s each on 16 vCPUs (AMD EPYC, Intel Xeon).", "r²SCAN+rVV10 force constants in VASP, 4 runs (101 atoms): 431 to 653 s each on 16 vCPUs (AMD EPYC).", "r²SCAN+rVV10 elastic constants in VASP, 6 runs (98 to 101 atoms): 452 to 756 s each on 16 vCPUs (AMD EPYC, Intel Xeon).", "HSE06 levels in VASP, 4 runs (101 atoms): 71 to 135 s each on 16 vCPUs (AMD EPYC, Intel Xeon).", "r²SCAN optical spectrum in VASP, 4 runs (101 atoms): 410 to 621 s each on 16 vCPUs (AMD EPYC, Intel Xeon)."]}